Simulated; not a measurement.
{"formula": "C14H13N5OZn", "space_group": "P-1", "property": "vacancy", "of": {"defect": "N vacancy", "site": ["N", "2i", 0.0946, 0.8701, 0.0876], "charge": 0}, "method": {"name": "r²SCAN+rVV10 supercell, relaxed in a fixed cell", "program": "dft", "known_error": "In 25 pure metals the vacancy's energy was 0.3 eV from the measured one on average and up to 1.1 eV off, and five vacancies other than O's in compounds with a gap were 0.2 to 1.1 eV too low; no alloy or metallic compound was checked, and of magnetic compounds only two oxides, whose O vacancies were 0.3 and 0.9 eV too high."}, "notes": ["It is in a supercell of 136 atoms that repeats every 11.1 Å.", "Only the neutral defect was calculated, though in a crystal with a gap a charged one may cost less.", "An element's sites are numbered in the order in which the structure lists them.", "The remaining notes are on the crystal's structure and ground state.", "r²SCAN makes azides too stable beside N₂. So an azide can seem stable though the real one would release energy by giving off N₂.", "The gap in r²SCAN+rVV10 is typically 20 to 30% too narrow, by our tests."], "structure": {"cell": {"a": 6.044, "b": 10.413, "c": 11.253, "alpha": 67.3, "beta": 87.41, "gamma": 79.67}, "sites": [["Zn", "2i", 0.2431, 0.0493, 0.0248], ["C", "2i", 0.0164, 0.9541, 0.7317], ["C", "2i", 0.0538, 0.3045, 0.2496], ["C", "2i", 0.0652, 0.773, 0.6476], ["C", "2i", 0.1022, 0.9043, 0.6385], ["C", "2i", 0.1331, 0.2477, 0.1589], ["C", "2i", 0.2738, 0.3252, 0.049], ["C", "2i", 0.3038, 0.3358, 0.8368], ["C", "2i", 0.307, 0.3853, 0.6077], ["C", "2i", 0.3401, 0.2843, 0.7344], ["C", "2i", 0.3462, 0.3489, 0.502], ["C", "2i", 0.4171, 0.1389, 0.7567], ["C", "2i", 0.4281, 0.2072, 0.5234], ["C", "2i", 0.4662, 0.1054, 0.6471], ["C", "2i", 0.4946, 0.679, 0.8977], ["O", "2i", 0.4421, 0.0379, 0.8726], ["N", "2i", 0.0946, 0.8701, 0.0876], ["N", "2i", 0.0986, 0.1207, 0.1692], ["N", "2i", 0.1592, 0.7454, 0.1348], ["N", "2i", 0.2109, 0.6239, 0.1796], ["N", "2i", 0.3012, 0.2578, 0.9569], ["H", "2i", 0.0388, 0.056, 0.7293], ["H", "2i", 0.0884, 0.407, 0.2389], ["H", "2i", 0.1278, 0.7325, 0.5746], ["H", "2i", 0.1941, 0.9682, 0.56], ["H", "2i", 0.1894, 0.4361, 0.0034], ["H", "2i", 0.2489, 0.4951, 0.5938], ["H", "2i", 0.2793, 0.4511, 0.8064], ["H", "2i", 0.3171, 0.4289, 0.4053], ["H", "2i", 0.3934, 0.6215, 0.9763], ["H", "2i", 0.4094, 0.7886, 0.8537], ["H", "2i", 0.4611, 0.1766, 0.4415], ["H", "2i", 0.4712, 1.0046, 0.3367], ["H", "2i", 0.4869, 0.3692, 0.1737]], "relaxed_in": "r²SCAN+rVV10", "starting_structure": "a measured one from the Crystallography Open Database"}, "values": {"formation_energy_with_its_atom_put_in_its_element_eV": -0.01, "the_same_with_no_atom_moved_eV": 0.85, "element_as": "N₂ molecules", "change_of_net_moment_muB": 0.9}, "ground_state": {"method": "r²SCAN+rVV10", "program": "dft", "energy_above_hull_meV_per_atom": 234, "magnetic_order": "none"}, "notes_on_the_results": {"notes": ["Of the sites that DFT relaxed, the cheapest is N1. Since its energy is below zero, the perfect crystal would give up some N to the element.", "Relaxing moves the nearest atom, N, by 0.58 Å inwards. The distances that shorten by 0.4 Å or more, to under 3.6 Å, are 1 N–Zn from 3.05 to 2.64 Å, 1 N–N from 3.88 to 3.00 Å, 1 N–O from 3.56 to 3.11 Å, 2 C–N from 3.91 to 3.43 Å, 1 N–N from 4.02 to 3.50 Å and 1 H–N from 3.89 to 3.23 Å. One further N atom moves by 0.7 Å.", "The crystal's gap in r²SCAN+rVV10 is 2.60 eV, and the vacancy leaves 1.0 electrons in levels about 0.1 eV under the conduction band. In so small a cell, the vacancy's energy can lie 0.5 eV from a lone one's.", "A learned potential (PET-OMat) gave DFT its first guesses, and found no other low minimum by pushing the atoms around this vacancy. From the undistorted crystal, DFT reached the same energy. Also relaxed: N3, at the same energy (its largest move is N's 0.72 Å, its shortest new contact is N–N at 1.11 Å and its highest filled level lies about 2.5 eV above the valence band); N4, at the same energy (its largest move is N's 0.63 Å and its highest filled level lies about 2.5 eV above the valence band). Further sites were relaxed only with that potential, which puts N2 and N5 higher, though it can misrank them.", "The remaining notes are on the crystal's structure and ground state.", "Its volume ends 5% smaller than in the measured structure from which it began. The calculation leaves out thermal and zero-point expansion."]}, "run_times": {"this_property": ["The learned potential PET-OMat, relaxations of a supercell with a vacancy (135 atoms, 5 defect positions): 11 min on 16 vCPUs (AMD EPYC).", "r²SCAN+rVV10 relaxation in a fixed cell, 13 runs (8 k-points): from 46 s (135 atoms, 10 steps) to 2.6 min (135 atoms, spin-polarised, 15 steps) on 16 vCPUs, summing to 19 min.", "r²SCAN+rVV10 single point, 20 runs: from 15 s (68 atoms, 36 k-points) to 1.8 min (135 atoms, 8 k-points, spin-polarised) on 16 vCPUs, summing to 18 min.", "Together these used 13 vCPU-hours.", "Its runs, timed or not, include those on the perfect crystal, but not any shared ones behind its element's energy."]}}